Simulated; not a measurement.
{"formula": "Sc2Zr4In3", "space_group": "C2/m", "property": "plasma frequency and Fermi velocity", "method": {"name": "r²SCAN", "program": "The DFT code and BoltzTraP2 26.3.1", "known_error": "In our tests on 28 metals, its plasma frequencies missed the measured ones by 13% in the median and were mostly too high, most of all in the magnets Fe and FeSn, at 1.7 and 2.6 times the measured."}, "notes": ["BoltzTraP2 interpolated the bands from 1130 irreducible k-points. The sums over the Fermi surface are at 300 K, without spin–orbit coupling. The plasma frequency is Drude's, unscreened. All electrons are taken to have one mean free path λ, which isn't calculated. Correlations that make electrons heavier are left out.", "These are the figures of the magnetic order that is given, and can change much with that order."], "caution": "The crystal's structure or ground state is in some doubt; see the notes after the results.", "structure": {"cell": {"a": 10.636, "b": 4.541, "c": 9.506, "beta": 116.98}, "sites": [["Sc", "4i", 0.321, 0, 0.7639], ["Zr", "4i", 0.0071, 0, 0.3323], ["Zr", "4i", 0.3354, 0, 0.1083], ["In", "2a", 0, 0, 0], ["In", "4i", 0.3457, 0, 0.4404]], "relaxed_in": "r²SCAN", "starting_structure": "a calculated one from the Alexandria database"}, "values": {"plasma_frequency_eV": 1.46, "rms_fermi_velocity_1e5_m_per_s": 1.6, "resistivity_times_mean_free_path_1e-16_ohm_m2": 39.9, "lowest_plasma_frequency_eV": 1.4, "highest_plasma_frequency_eV": 1.5, "resistivity_times_mean_free_path_along_best_axis_1e-16_ohm_m2": 38.3, "resistivity_times_mean_free_path_along_worst_axis_1e-16_ohm_m2": 41.9}, "ground_state": {"method": "r²SCAN", "program": "dft", "energy_above_hull_meV_per_atom": 83, "magnetic_order": "antiferromagnetic"}, "notes_on_the_results": {"notes": ["The plasma frequency is 1.50 eV at 8° from the normal to the ab plane, 1.46 at 8° from a and 1.40 along b, with a root mean square of 1.46. On their own k-mesh, these sums have 0.73 states per eV and atom at the Fermi level.", "The resistivity times λ is 38.3 × 10⁻¹⁶ Ω m² at 7° from c, 39.5 at 7° from the normal to the bc plane and 41.9 along b, with a harmonic mean of 39.9.", "The remaining notes are on the crystal's structure and ground state.", "DFT often gives a metal weak moments that the real one lacks, so this one's may not be real."]}, "run_times": {"this_property": ["r²SCAN single point with band energies, 8 runs (18 atoms, 256 k-points, spin-polarised): from 73 s (bands at 148 k-points) to 3.9 min (bands at 565 k-points) on 16 vCPUs, summing to 18 min.", "BoltzTraP2, band interpolation and Boltzmann transport, 4 runs (18 atoms, 20 bands): from 4 s (61 irreducible k-points) to 9 s (1,130 irreducible k-points) on 4 vCPUs (Intel Xeon), summing to 22 s.", "Together these used 4.9 vCPU-hours."]}}